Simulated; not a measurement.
{"formula": "LaScAu2Ga2", "space_group": "P-3m1", "property": "plasma frequency and Fermi velocity", "method": {"name": "r²SCAN", "program": "The DFT code and BoltzTraP2 26.3.1", "known_error": "In our tests on 28 metals, its plasma frequencies missed the measured ones by 13% in the median and were mostly too high, most of all in the magnets Fe and FeSn, at 1.7 and 2.6 times the measured."}, "notes": ["BoltzTraP2 interpolated the bands from 211 irreducible k-points. The sums over the Fermi surface are at 300 K, without spin–orbit coupling. The plasma frequency is Drude's, unscreened. All electrons are taken to have one mean free path λ, which isn't calculated. Correlations that make electrons heavier are left out."], "values": {"plasma_frequency_eV": 3.81, "rms_fermi_velocity_1e5_m_per_s": 5.98, "resistivity_times_mean_free_path_1e-16_ohm_m2": 21.6, "lowest_plasma_frequency_eV": 3.23, "highest_plasma_frequency_eV": 4.07, "resistivity_times_mean_free_path_along_best_axis_1e-16_ohm_m2": 20.3, "resistivity_times_mean_free_path_along_worst_axis_1e-16_ohm_m2": 24.7}, "structure": {"cell": {"a": 4.472, "c": 7.288}, "sites": [["La", "1a", 0, 0, 0], ["Sc", "1b", 0, 0, 0.5], ["Au", "2d", "1/3", "2/3", 0.2994], ["Ga", "2d", "1/3", "2/3", 0.7025]], "relaxed_in": "r²SCAN", "starting_structure": "a calculated one from the Alexandria database"}, "ground_state": {"method": "r²SCAN", "program": "dft", "energy_above_hull_meV_per_atom": 0, "magnetic_order": "none"}, "notes_on_the_results": {"notes": ["The plasma frequency is 4.07 eV in the ab plane and 3.23 along c, with a root mean square of 3.81. On their own k-mesh, these sums have 0.33 states per eV and atom at the Fermi level.", "The resistivity times λ is 20.3 × 10⁻¹⁶ Ω m² in the ab plane and 24.7 along c, with a harmonic mean of 21.6."]}, "run_times": {"this_property": ["r²SCAN single point with band energies, 2 runs (6 atoms, 450 k-points): 17 s (bands at 82 k-points) and 26 s (bands at 211 k-points) on 4 vCPUs (AMD EPYC).", "r²SCAN single point with band energies (6 atoms, 450 k-points, bands at 320 k-points): 13 s on 16 vCPUs (AMD EPYC).", "BoltzTraP2, band interpolation and Boltzmann transport, 2 runs (6 atoms, 6 bands): 6 s (82 irreducible k-points) and 8 s (211 irreducible k-points) on 4 vCPUs (AMD EPYC).", "Together these used 7.3 vCPU-minutes."]}}